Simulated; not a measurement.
{"material": "amorphous SiO₂/largely crystalline HfO₂ with an oxide layer of 50% Ga and 50% Ti", "family": "dipole layers between amorphous silica and largely crystalline hafnia", "design": {"dopant": "Ga", "codopant": "Ti", "share": 50}, "added_cations_1e14_per_cm2": {"Ga": 3.63, "Ti": 3.63}, "method": "Learned potentials made this structure. NEP89 quenched the two films, and PET-MAD relaxed them, and then, with every mass set to 25 u, melted the middle of the stack at 5000 K, held it at 3200 K for 4.5 ps, cooled it to 1400 K in 9 ps and then to 100 K, and relaxed it. r²SCAN at 500 eV (PAW, Γ point, dipole correction) then relaxed it for up to 12 steps, towards 0.12 eV/Å. Atoms tagged 0 stayed where the potentials put them, and those tagged 2 moved as one body. The undoped stacks' and crystalline oxides' values were calculated beforehand in the DFT code, with the same PAW files. A threshold shift is the vacuum step of a blank, which is the same stack with a layer of HfO₂, less this stack's.", "check_against_measurements": "This method missed its check: for six elements, differences between mean shifts were 0.32 V off, where 0.25 was allowed and predicting no change gives 0.44. That supports a large change's direction, and not its size. The other quantities are unchecked. No measured shift was compared for Ga. Measured with Ti alone, in other stacks: about +0.25 V for 1 nm of its oxide (Maeng et al., Applied Physics Letters 96, 082905, 2010).", "limits": "There is no silicon channel, gate metal or fixed charge, and the layer was put at the interface by hand. The potentials have no explicit long-range electrostatics. PET-MAD's energies favour large dipoles more than r²SCAN's do, so it probably exaggerates differences between layers. The slab's free faces can set its gap. The melt's height is fixed by an assumed volume for each oxide, which the added thickness mostly repeats.", "note": "This is one small glass. Its step scatters from glass to glass by 0.6 to 1.2 V, depending on the layer, so only the mean of many is a prediction. A state's shares are as the DFT code divides it among the atoms, and another division would give other shares.", "zero_of_the_shifts": "The blank only adds HfO₂ to HfO₂, which should shift nothing, yet its vacuum step lies 0.26 ± 0.05 V from that of the stack with no layer, for an unknown cause. So the zero of these shifts is unsure by about that much, and those from the blank were mostly more negative than the measured ones.", "threshold_shift_of_all_cells_V": {"mean": 0.102, "standard_error": 0.063, "cells": 127, "mean_from_the_stack_with_no_layer": 0.364}, "r2SCAN": {"vacuum_step_hafnia_less_silica_eV": -1.835, "slab_gap_eV": 3.768, "highest_filled_state_shares": {"Si": 0.01, "O": 0.95, "Hf": 0.02, "Ga": 0.0, "Ti": 0.02}, "lowest_empty_state_shares": {"Si": 0.01, "O": 0.21, "Hf": 0.04, "Ga": 0.0, "Ti": 0.74}, "threshold_shift_V": 1.214, "largest_force_left_eV_per_angstrom": 0.267, "dopants": {"Ga": {"effective_coordination_number": 4.41, "oxygen_bond_angstrom": 1.907, "share_of_its_oxygens_on_Si": 0.29, "share_of_its_oxygens_on_Hf": 0.71}, "Ti": {"effective_coordination_number": 3.99, "oxygen_bond_angstrom": 1.854, "share_of_its_oxygens_on_Si": 0.44, "share_of_its_oxygens_on_Hf": 0.44}}, "Si_O_Si_bridges": 41, "oxygens_on_one_Si": 14, "O_O_bonds": 0}, "structure_from_the_learned_potentials": {"cell_angstrom": [10.5, 10.5, 29.0], "elements": "Si O O Si Si O O O O Si O O O Si O Si O Si O O O O Si O Si Si Si Si O O Si O O O Si Si Si Si O O O O Si O O O Si O O O O O O O O Si O O O O O O O O O Si O Si O Si O Si O O O Hf O O Hf O Hf Hf Hf O O Hf Hf O Hf O O O Hf O Hf O O O O O Hf Hf O O Hf O Hf O O O O O O Hf Hf O O Hf O O O O O Hf O Hf O O O Hf O Hf O O O Hf Hf O O Hf O O O O Ga O Ga Ti O O O O O Ti O O O O O O O Ti Ga Ti Ga O", "tags": "0111101011101010110111000111001100110100100001010011111111011110001000012122112121212112222112111121222122111121111221221211222222122112121121211111111111111111111111", "positions_angstrom": [[6.169, 8.598, 8.602], [0.167, 0.547, 14.906], [9.871, 3.23, 9.67], [8.458, 0.946, 11.579], [6.913, 3.743, 11.467], [3.147, 6.063, 6.843], [4.429, 6.179, 11.835], [7.966, 6.501, 6.1], [5.481, 7.982, 9.967], [6.828, 0.66, 15.855], [10.457, 3.734, 12.132], [3.481, 0.656, 8.263], [6.039, 4.308, 12.734], [1.668, 5.991, 7.533], [5.825, 8.284, 12.634], [1.436, 3.488, 6.234], [1.28, 7.178, 15.874], [0.007, 10.281, 13.463], [7.749, 8.847, 8.793], [8.808, 3.82, 14.146], [4.929, 1.335, 10.267], [1.423, 7.38, 11.74], [9.06, 3.06, 6.58], [9.16, 4.525, 7.224], [2.323, 1.757, 8.45], [9.755, 4.34, 10.809], [4.453, 4.713, 12.575], [0.886, 7.053, 10.239], [2.502, 4.258, 5.221], [5.231, 5.897, 5.443], [8.879, 7.896, 9.582], [8.182, 4.69, 11.097], [0.892, 1.212, 8.972], [1.892, 6.64, 9.013], [4.856, 7.749, 11.459], [10.258, 4.309, 13.626], [6.396, 6.218, 6.587], [2.349, 8.427, 12.631], [6.425, 4.864, 7.524], [9.197, 1.808, 7.613], [7.792, 7.256, 14.047], [5.918, 7.503, 7.442], [6.14, 3.351, 6.947], [2.119, 2.193, 6.898], [5.834, 2.175, 8.017], [3.099, 2.93, 9.333], [3.899, 4.96, 5.87], [3.539, 8.696, 11.553], [10.445, 3.09, 5.639], [4.702, 3.563, 6.198], [3.565, 4.565, 13.939], [9.794, 0.894, 12.502], [0.021, 5.7, 10.475], [1.459, 9.762, 12.934], [5.8, 3.726, 10.252], [4.377, 2.884, 10.368], [3.749, 3.508, 11.716], [8.953, 0.796, 10.035], [7.493, 2.953, 6.065], [5.323, 7.655, 15.986], [8.448, 7.509, 11.134], [10.459, 8.339, 9.807], [9.512, 8.966, 13.394], [9.209, 6.753, 8.431], [0.376, 6.528, 6.612], [5.028, 0.92, 8.681], [7.515, 10.2, 11.912], [9.854, 1.72, 9.095], [5.696, 10.062, 8.181], [9.309, 6.097, 6.982], [1.32, 4.409, 7.594], [2.563, 3.796, 14.971], [7.355, 10.133, 21.962], [7.31, 3.571, 18.115], [2.101, 2.398, 23.727], [5.605, 3.769, 22.252], [9.007, 5.325, 16.538], [0.411, 8.438, 18.124], [3.857, 6.352, 23.355], [2.045, 8.706, 20.091], [2.105, 3.768, 22.254], [5.61, 9.96, 18.345], [9.104, 9.019, 22.254], [5.754, 1.029, 19.528], [5.608, 5.207, 23.778], [7.464, 2.201, 19.634], [0.35, 7.178, 19.758], [7.354, 7.607, 21.77], [0.357, 6.354, 23.355], [0.352, 7.606, 21.77], [9.105, 7.649, 23.728], [5.54, 8.752, 20.145], [2.059, 9.963, 18.433], [5.607, 10.457, 23.777], [2.235, 4.786, 18.235], [3.563, 0.998, 18.034], [8.936, 6.22, 19.754], [9.227, 3.508, 19.906], [2.102, 7.647, 23.73], [0.334, 0.529, 17.742], [2.104, 9.018, 22.256], [7.357, 6.354, 23.354], [3.85, 7.606, 21.771], [6.975, 6.075, 18.016], [0.355, 1.105, 23.352], [0.355, 10.132, 21.964], [0.383, 2.089, 19.505], [5.4, 6.168, 19.872], [1.973, 0.898, 19.88], [0.34, 5.756, 18.189], [0.351, 2.356, 21.768], [4.119, 3.834, 18.319], [1.042, 2.99, 17.798], [7.111, 6.832, 15.977], [7.163, 7.31, 19.708], [9.105, 10.457, 23.778], [3.848, 2.356, 21.768], [3.281, 7.8, 15.987], [0.357, 4.883, 21.965], [2.106, 10.456, 23.778], [2.118, 6.133, 19.969], [5.602, 2.399, 23.723], [3.296, 6.556, 17.777], [3.752, 7.361, 19.637], [2.108, 5.206, 23.779], [3.855, 1.105, 23.353], [9.102, 2.399, 23.724], [3.855, 4.882, 21.964], [5.603, 7.648, 23.726], [9.105, 3.77, 22.252], [9.144, 8.738, 20.038], [7.356, 1.105, 23.351], [3.854, 10.132, 21.964], [9.039, 0.924, 19.501], [2.125, 3.463, 20.053], [5.604, 9.02, 22.253], [3.845, 2.285, 19.632], [7.35, 2.358, 21.767], [5.696, 3.442, 20.183], [9.106, 9.657, 18.199], [9.106, 5.207, 23.778], [7.556, 0.43, 17.314], [7.356, 4.884, 21.962], [3.88, 8.916, 18.25], [3.572, 0.818, 16.16], [2.827, 2.198, 15.302], [8.802, 4.88, 18.423], [10.309, 6.857, 16.681], [6.814, 2.18, 15.389], [8.89, 8.072, 16.628], [7.57, 2.291, 11.761], [7.228, 10.086, 14.734], [10.309, 5.923, 13.622], [0.344, 1.861, 16.226], [6.576, 4.966, 15.575], [2.998, 7.867, 13.999], [2.595, 9.741, 16.274], [7.197, 8.742, 18.305], [2.53, 4.694, 16.265], [5.299, 0.2, 16.305], [9.306, 2.51, 16.436], [7.839, 3.707, 15.658], [9.272, 7.16, 12.81], [7.331, 9.013, 13.274], [5.75, 4.707, 18.67], [0.943, 3.613, 14.551]]}, "structure_after_r2SCAN": {"cell_angstrom": [10.5, 10.5, 29.0], "elements": "Si O O Si Si O O O O Si O O O Si O Si O Si O O O O Si O Si Si Si Si O O Si O O O Si Si Si Si O O O O Si O O O Si O O O O O O O O Si O O O O O O O O O Si O Si O Si O Si O O O Hf O O Hf O Hf Hf Hf O O Hf Hf O Hf O O O Hf O Hf O O O O O Hf Hf O O Hf O Hf O O O O O O Hf Hf O O Hf O O O O O Hf O Hf O O O Hf O Hf O O O Hf Hf O O Hf O O O O Ga O Ga Ti O O O O O Ti O O O O O O O Ti Ga Ti Ga O", "tags": "0111101011101010110111000111001100110100100001010011111111011110001000012122112121212112222112111121222122111121111221221211222222122112121121211111111111111111111111", "positions_angstrom": [[6.169, 8.598, 8.602], [0.154, 0.651, 14.71], [9.882, 3.219, 9.7], [8.354, 1.024, 11.479], [6.841, 3.831, 11.357], [3.147, 6.063, 6.843], [4.356, 6.267, 11.739], [7.966, 6.501, 6.1], [5.484, 8.003, 9.954], [6.619, 0.8, 15.645], [10.393, 3.988, 12.114], [3.481, 0.656, 8.263], [5.96, 4.402, 12.615], [1.668, 5.991, 7.533], [5.665, 8.449, 12.584], [1.436, 3.488, 6.234], [1.207, 7.405, 15.694], [-0.052, 10.396, 13.295], [7.749, 8.847, 8.793], [8.567, 3.873, 13.944], [4.908, 1.369, 10.259], [1.278, 7.424, 11.731], [9.06, 3.06, 6.58], [9.16, 4.525, 7.224], [2.323, 1.757, 8.45], [9.69, 4.419, 10.727], [4.37, 4.8, 12.461], [0.851, 7.097, 10.181], [2.502, 4.258, 5.221], [5.231, 5.897, 5.443], [8.887, 7.921, 9.539], [8.111, 4.76, 10.957], [0.892, 1.212, 8.972], [1.892, 6.64, 9.013], [4.758, 7.831, 11.391], [10.05, 4.376, 13.621], [6.396, 6.218, 6.587], [2.25, 8.559, 12.458], [6.425, 4.864, 7.524], [9.197, 1.808, 7.613], [7.7, 7.361, 13.856], [5.918, 7.503, 7.442], [6.14, 3.351, 6.947], [2.119, 2.193, 6.898], [5.834, 2.175, 8.017], [3.082, 2.958, 9.281], [3.899, 4.96, 5.87], [3.41, 8.742, 11.334], [10.445, 3.09, 5.639], [4.702, 3.563, 6.198], [3.384, 4.731, 13.754], [9.698, 1.016, 12.383], [-0.032, 5.76, 10.379], [1.377, 9.915, 12.677], [5.734, 3.795, 10.147], [4.348, 2.917, 10.31], [3.705, 3.552, 11.64], [8.88, 0.8, 9.962], [7.493, 2.953, 6.065], [5.205, 7.767, 15.689], [8.473, 7.554, 11.096], [10.46, 8.397, 9.726], [9.473, 9.073, 13.3], [9.209, 6.753, 8.431], [0.376, 6.528, 6.612], [5.028, 0.92, 8.681], [7.411, 10.28, 11.826], [9.854, 1.72, 9.095], [5.696, 10.062, 8.181], [9.309, 6.097, 6.982], [1.32, 4.409, 7.594], [2.408, 3.9, 14.756], [7.179, 10.21, 21.592], [7.074, 3.642, 17.719], [1.925, 2.475, 23.358], [5.429, 3.846, 21.883], [8.844, 5.142, 16.275], [0.241, 8.802, 17.946], [3.681, 6.43, 22.985], [1.957, 8.828, 19.756], [1.929, 3.845, 21.885], [5.4, 10.084, 18.051], [8.928, 9.096, 21.885], [5.525, 1.094, 19.33], [5.432, 5.285, 23.409], [7.24, 2.22, 19.199], [0.168, 7.326, 19.341], [7.177, 7.684, 21.401], [0.181, 6.432, 22.985], [0.176, 7.684, 21.401], [8.929, 7.726, 23.358], [5.386, 8.849, 19.756], [1.88, 10.101, 18.104], [5.431, 10.535, 23.408], [2.027, 4.917, 17.942], [3.526, 1.083, 17.712], [8.798, 6.314, 19.415], [9.015, 3.586, 19.53], [1.926, 7.725, 23.36], [0.162, 0.736, 17.474], [1.928, 9.096, 21.887], [7.181, 6.431, 22.984], [3.674, 7.684, 21.402], [6.843, 6.146, 17.72], [0.179, 1.182, 22.983], [0.179, 10.209, 21.595], [0.205, 2.196, 19.184], [5.26, 6.276, 19.544], [1.847, 1.049, 19.518], [0.183, 5.972, 17.743], [0.175, 2.433, 21.399], [3.915, 3.94, 17.978], [0.759, 3.178, 17.486], [6.935, 6.939, 15.754], [7.034, 7.441, 19.327], [8.929, 10.534, 23.409], [3.672, 2.433, 21.399], [3.175, 7.973, 15.793], [0.181, 4.96, 21.596], [1.93, 10.534, 23.409], [1.907, 6.264, 19.61], [5.426, 2.476, 23.354], [3.23, 6.594, 17.482], [3.593, 7.456, 19.29], [1.932, 5.283, 23.41], [3.679, 1.182, 22.983], [8.926, 2.476, 23.354], [3.679, 4.96, 21.595], [5.427, 7.726, 23.357], [8.929, 3.847, 21.883], [8.866, 8.817, 19.687], [7.18, 1.183, 22.982], [3.678, 10.209, 21.595], [8.877, 0.992, 19.214], [1.935, 3.579, 19.705], [5.428, 9.097, 21.884], [3.681, 2.384, 19.285], [7.174, 2.436, 21.398], [5.54, 3.538, 19.808], [8.945, 9.804, 17.923], [8.93, 5.285, 23.409], [7.197, 0.722, 17.21], [7.18, 4.962, 21.593], [3.701, 8.978, 17.854], [3.444, 0.919, 15.83], [2.859, 2.374, 15.015], [8.649, 4.939, 18.134], [10.16, 6.683, 15.991], [6.467, 2.286, 15.11], [8.871, 7.911, 16.366], [7.484, 2.373, 11.648], [7.288, 10.2, 14.691], [10.11, 6.02, 13.897], [0.097, 2.012, 15.973], [6.351, 5.099, 15.31], [2.933, 8.061, 13.812], [2.398, 9.92, 15.989], [7.035, 8.842, 17.835], [2.232, 4.872, 15.976], [5.122, 0.179, 15.925], [8.975, 2.411, 16.131], [7.535, 3.781, 15.462], [9.272, 7.289, 12.757], [7.219, 9.118, 13.193], [5.55, 4.81, 18.34], [0.732, 3.59, 14.472]]}, "run_times": ["melt and quench of 2 cells with the learned potential PET-MAD, 64 runs (166 atoms): 3,446 to 5,649 s each on 4 vCPUs (AMD EPYC).", "r²SCAN relaxation, 128 runs (166 atoms): 92 to 744 s each on 16 vCPUs (AMD EPYC, Intel Xeon).", "HSE06 single point, 4 runs (166 atoms): 446 to 1,304 s each on 16 vCPUs (AMD EPYC, Intel Xeon)."]}